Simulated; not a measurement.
{"formula": "Tl2Fe(SeO3)2", "space_group": "C2/m", "property": "refractive index and optical absorption", "method": {"name": "r²SCAN+U+rVV10 by independent particles, moved to HSE06's gap, without excitons, local fields, phonons or spin–orbit coupling", "program": "dft", "known_error": "We have no test on magnets, and in our tests on 54 other crystals with direct gaps over 1.2 eV, it missed the refractive index measured below the gap by 3% on average."}, "notes": ["In a magnet one shift for all transitions is crude, and those within an ion's own shell, which colour many such crystals, are missing. Local fields would lower the index and the absorption most for light polarised perpendicular to its layers. In our tests on four layered semiconductors, that index less the one within the layers was 0.2 to 0.6 too high, so a large birefringence may be half the real one, and a small one many times too small or of the wrong sign. If p, d or f levels of Tl form a band edge, spin–orbit coupling mixes them, which can brighten a weak or forbidden transition, though not one that parity forbids, and can shrink the spread between polarisations.", "Spin–orbit coupling, which is left out, narrows the band gap by an estimated 0.10 eV, and may move the onsets by as much.", "The onsets share the error of HSE06's gap. In our tests on 44 magnetic insulators of 3d metals, HSE06 missed the measured gap, mostly an edge of absorption, by 0.7 eV on average, and was usually too wide.", "The remaining notes are on the crystal's structure and ground state.", "In our tests on oxides, the gap in r²SCAN with a U missed measured ones by 0.5 eV on average, and was about as often too wide as too narrow.", "r²SCAN+U+rVV10 can choose the wrong magnetic order, or give one to a crystal that really has none."], "caution": "Some of these results are doubtful; see the notes after them.", "structure": {"cell": {"a": 8.949, "b": 5.798, "c": 7.035, "beta": 108.53}, "sites": [["Tl", "4i", 0.207, 0, 0.6383], ["Fe", "2a", 0, 0, 0], ["Se", "4i", 0.3996, 0, 0.2313], ["O", "4i", 0.2446, 0, 0.0195], ["O", "8j", 0.0165, 0.2712, 0.2146]], "relaxed_in": "r²SCAN+U+rVV10 (U = 2.5 eV on Fe)", "starting_structure": "a calculated one from the Alexandria database"}, "values": {"refractive_index_at_long_wavelengths": 2.23, "electronic_permittivity": 4.95, "refractive_index_at_589_nm": 2.34, "refractive_index_at_589_nm_by_polarisation": {"at 7° from c": 2.23, "nearly perpendicular to the bc plane": 2.36, "along b": 2.43}, "birefringence_at_long_wavelengths": 0.156, "birefringence_at_589_nm": 0.19, "abbe_number": null, "onset_of_direct_absorption_at_1_per_μm_eV": 2.89, "onset_above_band_gap_eV": 1.23, "onset_of_direct_absorption_at_10_per_μm_eV": 3.67, "direct_absorption_at_589_nm_per_μm": 0.07, "efficiency_of_an_ideal_solar_cell_0.5_μm_thick_by_direct_absorption_percent": 4.4}, "ground_state": {"method": "r²SCAN+U+rVV10", "program": "dft", "energy_above_hull_meV_per_atom": 72, "magnetic_order": "antiferromagnetic"}, "notes_on_the_results": {"notes": ["Every transition is moved up by 0.32 eV, which makes the least direct gap 1.78 eV, as in HSE06. The band gap in HSE06 is 1.66 eV, and without phonons nothing is absorbed between the two.", "The transition across r²SCAN+U+rVV10's least direct gap is forbidden or nearly so: its Kane energy 2|p|²/m is under 0.01 eV. The first transition at that point whose mean Kane energy is 1 eV or more lies 1.88 eV higher.", "Direct absorption that is under 1 per μm, but can still matter in a thick piece, begins at the least direct gap of 1.78 eV.", "Some polarisation reaches 1 per μm at 2.87 eV, and at 3.63 eV all of them do, a spread of 0.76 eV. The first polarisation lies at 25° from c and the last at 36° from a, 80° apart.", "Up to 9 eV, the mean ε₂, smoothed by 0.1 eV, has a peak of 6.3 at 6.1 eV.", "Light of 589 nm lies above the direct gap, so the index there is the real part of a complex one, which we haven't tested and which can change fast with the wavelength. The mean index rises by 0.0981 from 656 to 486 nm, for an Abbe number of 13.7, which doesn't count, since the crystal absorbs at or near those wavelengths.", "Sunlight (AM1.5G) offers 23.6 mA/cm² above the band gap of 1.66 eV, of which a film 500 nm thick on a mirror, with no reflection at its front, absorbs 3.7 by direct transitions. With only the radiative loss of a perfect absorber with that gap, a film's efficiency would be 4.4%."]}, "run_times": {"this_property": ["HSE06 single point with band energies, 2 runs (22 atoms, 24 k-points, bands at 5 k-points, spin-polarised): 2.0 to 2.5 min each on 16 vCPUs (Intel Xeon).", "PBEsol+U single point, 2 runs (22 atoms, 12 k-points, spin-polarised): 15 to 29 s each on 4 vCPUs (Intel Xeon).", "PBEsol+U search for the lowest filling of the orbitals (22 atoms, 12 k-points, spin-polarised, light settings): 23 s on 4 vCPUs (Intel Xeon).", "r²SCAN+U+rVV10 single point with independent-particle optics (22 atoms, 120 k-points, 192 bands, k·p interpolation between the k-points, spin-polarised): 95 s on 16 vCPUs (Intel Xeon).", "r²SCAN+U+rVV10 single point with independent-particle optics (22 atoms, 120 k-points, 1 k-point for the optics, 40 empty bands, spin-polarised): 3.4 min on 16 vCPUs (Intel Xeon).", "Together these used 2.6 vCPU-hours."]}}